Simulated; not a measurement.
{"formula": "RbSrPdF6", "space_group": "Imma", "property": "magnetic ordering temperature, exchange couplings and magnons", "method": {"name": "r²SCAN fit to collinear orders' energies, with a classical Monte Carlo", "program": "The DFT code and UppASD 6.0.2", "known_error": "On insulators in our tests, it came within a quarter of the measured ordering temperature for 8 of 17, and was mostly too high."}, "notes": ["These values belong to the calculated collinear order, which may well not be the real one, and another order would have others.", "The couplings are from the energies of collinear orders, with the relaxed crystal held. 14 runs were made, in cells of up to 36 atoms. The k-meshes have 16 to 27 points.", "The Curie–Weiss temperature is much rougher than an ordering temperature, and can have the wrong sign where couplings compete.", "A coupling's neighbours are the number of such pairs that an atom of its first site has, on average.", "With the same couplings, quantum spins S would have mean-field and Curie–Weiss temperatures (S + 1)/S times as large as these classical ones.", "The remaining notes are on the crystal's structure and ground state.", "r²SCAN can choose the wrong magnetic order, or give one to a crystal that really has none."], "caution": "Some of these results are doubtful; see the notes after them.", "structure": {"cell": {"a": 7.824, "b": 7.9, "c": 10.153}, "sites": [["Rb", "4e", 0, 0.25, 0.657], ["Sr", "4c", 0.25, 0.25, 0.25], ["Pd", "4a", 0, 0, 0], ["F", "4e", 0, 0.25, 0.0843], ["F", "4e", 0, 0.25, 0.3807], ["F", "16j", 0.1764, 0.0351, 0.8661]], "relaxed_in": "r²SCAN", "starting_structure": "a calculated one from the Alexandria database"}, "values": {"neel_temperature_K": null, "mean_field_temperature_K": 302, "curie_weiss_temperature_K": -325, "model_keeps_the_order": true, "magnon_bandwidth_meV": 150, "fastest_magnon_speed_km_per_s": 90, "mean_spins_with_what_they_induce_μB": {"Pd": 1.0}, "chief_couplings": [{"pair": "Pd–Pd", "distance_Å": 3.95, "neighbours": 2, "spins": "opposed", "J_meV": -40.5}, {"pair": "Pd–Pd", "distance_Å": 7.9, "neighbours": 2, "spins": "parallel", "J_meV": -1.5}]}, "ground_state": {"method": "r²SCAN", "program": "dft", "energy_above_hull_meV_per_atom": 46, "magnetic_order": "antiferromagnetic"}, "notes_on_the_results": {"notes": ["They are fitted to E = −Σ J e·e over pairs of unit vectors, so a positive J favours parallel spins. There are 6 couplings, out to 7.9 Å, which take in those of longer bonds. Of the couplings, 4 are too small to tell from none, and taken as none. The fit misses the energies by 0.05 meV per spin, where those energies span 81 meV per spin.", "All of one atom's couplings add up to: Pd +78.0 meV. In such a sum each counts as positive where it favours this order. In the model, parallel spins lie 81 meV per spin above this order, with the structure held.", "In the model this order is stable against every small turn, so no spiral, canting or other order lies lower.", "In a classical Monte Carlo (UppASD) it orders at 9.4 K, against 302 K in mean field. Its couplings of over a twentieth of the strongest join the spins only into chains. The Monte Carlo's figure then rests on what little holds the order together, and on the shape of the sample that was simulated, so it isn't given as a value. Whether and where the real crystal orders would also depend on quantum fluctuations and on the anisotropy, which is left out.", "The magnons are from linear spin-wave theory without anisotropy. The long waves' speed in the slowest direction couldn't be settled.", "The remaining notes are on the crystal's structure and ground state.", "Without a U, the gap in r²SCAN of a compound with moments on an open d shell can be several times too narrow."]}, "run_times": {"this_property": ["r²SCAN single point, 2 runs (18 atoms, 3×3×3 k-mesh, spin-polarised): 26 to 29 s each on 4 vCPUs (Intel Xeon).", "r²SCAN single point, 12 runs (36 atoms, spin-polarised): from 12 s (16 k-points) to 28 s (18 k-points) on 16 vCPUs, summing to 3.9 min.", "UppASD, classical Heisenberg Monte Carlo temperature scan with the model's ground state and spin waves (2 spins and 4 couplings per cell, supercells of some thousands of spins): 30 s on 16 vCPUs (AMD EPYC).", "Together these used 74 vCPU-minutes."]}}